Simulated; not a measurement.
{"formula": "ErNiGe3", "space_group": "Cmmm", "property": "orbital make-up of the electronic states", "method": {"name": "r²SCAN, with Löwdin's projections of the states", "program": "our DFT code", "known_error": "In our tests on 61 crystals, our DFT code and VASP agreed within 0.05 eV on a centre and 1 point on a share nine times in ten, but another choice of orbitals often changes a share by 10 to 60% of itself, and typically moves a centre by 0.1 eV, or by 0.3 for an early metal's d and 0.7 for a metal's p."}, "notes": ["Our DFT code projects the states on free atoms' orbitals, made orthogonal by Löwdin's method, and our own script averages over energy, so counts and shares are approximate.", "A shell's centre is the mean energy of the middle 80% of its filled states, over all its element's atoms, and its marks are the means around their 10% and 90% points. Its count includes its share of the bonds, so a formally empty shell has one too.", "Energies are from the Fermi level, and states are counted down to −12 eV, or −17 for Er 5d, Ge 4s and Ge 4p. A shell may have gaps between its marks, so its centre is a mean and needn't be a level. Weight in a distant band can pull a mark far out, and the centre too.", "Densities of states are of both spins, and are converged to about 5%, except beside narrow peaks and in dips. Those at the Fermi level are averaged over about 0.1 eV, so beside a steep edge they take in its tail.", "The rest of the states lies in shells that aren't named, such as most elements' outer s, or in no orbital, as between the atoms. Most metals' empty p shells aren't projected on, so their neighbours' counts and shares take in part of that weight.", "The d shell of Er is wide enough to take in part of the neighbours' states, so its weight in the filled states and at the Fermi level can be too high.", "The remaining notes are on the crystal's structure and ground state.", "Er is calculated as trivalent, with its 4f electrons held in the core, so their moment and levels are left out. Its PAW file is pslibrary's, regenerated with an added f projector that was set by agreement with VASP."], "structure": {"cell": {"a": 4.053, "b": 21.402, "c": 4.043}, "sites": [["Er", "4i", 0, 0.1684, 0], ["Ni", "4j", 0, 0.3892, 0.5], ["Ge", "4i", 0, 0.4426, 0], ["Ge", "4j", 0, 0.0576, 0.5], ["Ge", "4j", 0, 0.2834, 0.5]], "relaxed_in": "r²SCAN", "starting_structure": "a calculated one from the Materials Project"}, "values": {"filled_shells": {"Er 5d": {"electrons_per_atom": 2.3, "centre_eV": -3.06, "lower_mark_eV": -9.0, "upper_mark_eV": -0.5}, "Ni 3d": {"electrons_per_atom": 8.9, "centre_eV": -2.68, "lower_mark_eV": -4.2, "upper_mark_eV": -1.3}, "Ge 4s": {"electrons_per_atom": 1.4, "centre_eV": -9.28, "lower_mark_eV": -11.9, "upper_mark_eV": -4.5}, "Ge 4p": {"electrons_per_atom": 2.8, "centre_eV": -3.87, "lower_mark_eV": -8.6, "upper_mark_eV": -1.2}}, "states_at_the_fermi_level_per_eV_per_atom": 0.25, "mean_states_per_eV_per_atom_in_ranges_from_the_fermi_level": {"−1.5 to 0 eV": 0.43, "−0.3 to 0 eV": 0.25, "0 to 0.3 eV": 0.22, "0 to 1.5 eV": 0.27}, "shares_at_the_fermi_level_percent": {"Ge 4p": 35, "Er 5d": 33, "Ni 3d": 22, "Ge 4s": 6, "the rest": 4}, "states_at_the_fermi_level_per_eV_per_atom_of_its_element": {"Er 5d": 0.41, "Ni 3d": 0.27, "Ge 4s": 0.023, "Ge 4p": 0.14}}, "ground_state": {"method": "r²SCAN", "program": "our DFT code", "energy_above_hull_meV_per_atom": 0, "magnetic_order_without_4f_moments": "none"}, "notes_on_the_results": {"notes": ["Within 1.5 eV of the Fermi level the density of states, per eV and atom and averaged over about 0.1 eV, is highest (0.67) at the lower end of that range. Within 1.5 eV of the Fermi level it is lowest (0.20) at +0.60 eV."]}, "run_times": {"this_property": ["Our DFT code, r²SCAN single point with density of states (10 atoms, 9×9×9 k-mesh, 4,624-point k-mesh for the density of states): 79 s on 16 vCPUs (AMD EPYC)."]}}